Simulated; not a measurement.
{"title": "A matched pair for the selective deposition of Co: CoCp(CO)₂, with Hacac as the inhibitor, on Cu(111) and on SiO₂", "precursor": "CoCp(CO)₂ [dicarbonyl(cyclopentadienyl)cobalt]", "inhibitor": "Hacac [acetylacetone (enol)]", "co-reactant": "H₂ [hydrogen]", "series": ["Selective deposition: each precursor, after Hacac [acetylacetone (enol)], on two surfaces. The first is bare Cu(111), and the second is amorphous SiO₂ with 4.1 OH per nm²", "Selective deposition: CoCp(CO)₂ [dicarbonyl(cyclopentadienyl)cobalt], after each inhibitor, on two surfaces. The first is bare Cu(111), and the second is amorphous SiO₂ with 4.1 OH per nm²"], "method": "Plane-wave PAW DFT, on periodic slabs. Learned potentials quenched any glass and proposed the poses and paths, and r²SCAN+rVV10 refined the lowest, so it gives the structures, bond lengths and charges. The other functionals' energies are single points on those structures, with hybrids only where the slab has a gap. A lower pose or path may exist, and only a few sorts of first reaction were searched. On a layer those were up to three sorts at what is left of the surface, and one attack on the inhibitor.", "known_errors": "Such calculations failed our test of whether they predict a measured selectivity. A kinetic rule, which we fixed beforehand, turned their energies into a call of growth on one surface, on the other, or with no selectivity. It was right for 22 of 50 published cases (44%), where always saying “no selectivity” is right for 25. Of the 25 selective cases it got 6 and had 3 backwards, and it called 9 of the other 25 selective. Where all the functionals agreed it was right for 19 of 38. On 24 further cases it got 11, as does that same guess. This tests the slabs, the energies and that rule together, and says nothing of any one energy's accuracy. The simpler comparisons of rates that are given here weren't tested themselves, and neither they nor the methods' agreement should be read as a forecast of whether or where a film grows. Each surface is one small, ideal patch, which is taken to stay as it is. A rate is that of the most reactive site that was found, however scarce, so a face with few such sites can seem as reactive as one with many. Steps, grain boundaries, dirt, later reactions, the precursor's decomposition in the gas and the growth of nuclei are left out, so a ratio of first steps' rates isn't a film's selectivity. This method's transition states missed our check against measurements: r²SCAN+rVV10 put 18 of 19, mostly of small molecules on silicon and metals, lower against the gas than experiments do, and was off by 0.38 eV on average (76% of their mean size, or 3.7 decades in a rate at 250 °C), and rev-vdW-DF2 by 0.30 eV (59%). A second check judged r²SCAN+rVV10's mean errors by pass marks that we fixed beforehand. Its measurements are mostly of small molecules, and its desorptions mostly of weakly bound ones, near 200 K. The 55 free-energy barriers to desorption from metals were 22% off, mostly too high, which passes, but is no better than guessing one value for all (rev-vdW-DF2 was 30% off, mostly too low, and misses). Without Au and Ag r²SCAN+rVV10's error is 32%, which would miss. The 31 on bare oxides and graphite were 18% off, which passes (rev-vdW-DF2 was 29% off, and misses). The 20 prefactors of desorption were 1.5 decades off, mostly too high, which only just passes, but is no better than guessing one value for all. The 16 free-energy barriers to a first reaction on metals were 26% off, mostly too low, which misses (rev-vdW-DF2 was 26% off, mostly too low, and misses). The 14 free-energy barriers to a layer's decomposition on metals were 51% off, mostly too high, which misses, and is no better than guessing one value for all (rev-vdW-DF2 was 50% off, and misses). The worst was four times too high, in a perfect layer that left its fragments no free site, and 3 more layers gave no value. The 10 chances that a precursor reacts at a collision were 4.2 decades off, too high in 8, which misses, and is no better than guessing one value for all (rev-vdW-DF2 was 4.0 decades off, too high in 8, and misses). About half of those references are our estimates from the dose that saturates a face, whereas the calculation is for its best site. The 12 chances that H₂ or CH₄ reacts at a collision with a metal were 1.6 decades off, too high in 12, which passes (rev-vdW-DF2 was 1.0 decades off, too high in 10, and passes). The 43 full layers' densities were 27% off, which misses. On metals the outcome was right for 42 of 43 molecules that react on heating, and 18 of 27 that leave whole, which misses. Another 5 of its slowest cases hadn't ended. No rate was checked for a precursor of Mo, Ru or Hf, on a native oxide, or for any precursor on a layer. The SiO₂ slab isn't in its lowest form. The values here count from the slab as it was prepared, unless they say otherwise.", "definitions": "Energies are electronic ones, in eV, with no zero-point term. A binding energy, a top and a reaction energy count from the surface and the molecule apart, and are negative where they lie lower. A reaction's top is its highest saddle, or what stands in for one, and its products may lie higher still. Its barrier is that top above the whole molecule's bound state, as it's given. No barrier was searched between that state and the gas or a path's start, so the desorption barrier is taken as the binding's size. A reaction's values are those of the site where its path was followed, and its product may lie lower at another. A table of the fastest reaction's rates takes each method's own fastest at each temperature. But on a layer each reaction's way in from the gas was followed too, and gives the top where it's the harder step. A layer's loss counts from the intact layer, with any co-reactant apart. It's that of one of the better-held molecules, so a weaker one may go sooner, and the last ones later. A method that has no value for it is given r²SCAN+rVV10's in the fates. Those and the uptakes are a freshly dosed layer's, before any co-reactant. A star marks what is bound to the surface, and ·H a molecule or ligand that has taken up a hydrogen.", "rates": {"about": "Rates are by transition-state theory, from each named method's energies on r²SCAN+rVV10's structures, with a value for each temperature. The spread is the range of the methods' logarithms. rev-vdW-DF2 and optB88-vdW are close kin, so their agreement shows little. Gases are ideal, with their translation, rigid rotation, symmetry number and spin. Calculated vibrations are r²SCAN+rVV10's harmonic ones, of the whole molecule and of the surface's light atoms that it engages. A small imaginary one counts as real, and any under 50 cm⁻¹ is raised to that. Estimated vibrations come from a rule of ours, which turns a gas's rigid motions into soft vibrations and is fitted to calculated ones, so their prefactors are only typical ones. On 919 calculated states, most of them outside that fit, it misses the free energy's thermal part by 12% on average (about 13-fold in a rate at 280 °C), and by far more with bulky ligands, so it's shifted to match a like calculated state where there is one. For a bulky precursor that is bonded or reacting on an insulator's layer, that shift instead comes from fits of ours to how tightly its structure is held, made on about 4,000 calculated states. With each face left out in turn, they miss those states' thermal part by 5% on average (about threefold in a rate at 250 °C). They're less sure in the most crowded states, and at a top that is no saddle. On a conductor's layer the same fits are used, and are less sure, since they were made on insulators. They're corrected there by half of their mean miss on the clean face, for that precursor or else for others. Every site is taken to cover 0.2 nm², to match the calculated one, to ignore its neighbours and to trap each molecule that strikes it while it's empty. Desorption follows from that by detailed balance. “At once” marks a constant over kT/h, about 10¹³ s⁻¹, where this theory fails and no spread is given. A reaction's rate is how fast an unreacted site is converted for good, if that were its only reaction. A product can fall back until its by-product leaves, or until a further step uses it up, which is assumed to take a second. Only the time that a site spends unreacted is counted, so a rate can exceed that step's. A layer's group that leaves as a molecule counts as lost only once it's in the gas. An H atom that splits off an arriving molecule on a metal is assumed not to return. The rate includes the wait for a molecule, so it can't exceed the collisions, and methods that all reach that limit may still differ on the barrier. Tunnelling, other conformers and a weakly bound molecule's free gliding are left out, so the spread isn't the whole error. These are single steps on an ideal face, and not rates of growth.", "celsius": [150, 250, 350], "pressures_Pa": {"precursor": 10, "inhibitor": 100, "co-reactant": 100}}, "surfaces": {"Cu(111)": {"is": "bare Cu(111)", "work_function_eV": {"r²SCAN+rVV10": 4.93}}, "SiO₂": {"is": "amorphous SiO₂ with 4.1 OH per nm²", "note": "This is one patch of 1.5 nm² of one glass, whose sites differ from each other and from other patches'. It has strained small rings, and hollows about 5 Å deep.", "slab's_band_edges_from_the_vacuum_eV": {"r²SCAN+rVV10": {"highest_filled": -8.15, "lowest_empty": -1.93}, "HSE06-D3(BJ)": {"highest_filled": -9.09, "lowest_empty": -1.75}}}}, "precursor_on_the_clean_surfaces": {"SiO₂": {"cell": "1.45 nm², 101 atoms before the gas, 1×1 k-points and 540 eV", "whole_molecule": {"held_by": "1 hydrogen bond between its O and the face's H", "shortest_distances_Å": {"its O to the face's H": 2.02}, "bader_charge_of_the_bound_molecule_e": 0.07, "binding_energy_eV": {"r²SCAN+rVV10": -0.98, "rev-vdW-DF2": -0.83, "optB88-vdW": -1.13, "HSE06-D3(BJ)": -0.95, "ωB97M-V": -1.0, "spread": "0.30 eV (31%)"}, "vibrations": "calculated", "desorption": {"log10_prefactor_per_second_at_250_C": 17.5, "log10_rate_constant_per_second": {"r²SCAN+rVV10": [7.2, 9.2], "rev-vdW-DF2": [9.1, 11.8], "optB88-vdW": [5.5, 7.8, 9.3], "HSE06-D3(BJ)": [7.6, 9.5, 10.8], "ωB97M-V": [7.0, 9.1, 10.4]}}}, "fastest_reaction_by_r²SCAN+rVV10_at_250_C": {"equation": "O–H* + CoCp(CO)₂ → O–Co(CO)₂* + CpH", "doubts": ["Some of these results are doubtful; see the notes after them."], "sort": "exchange of its C₅H₅ with the face's O–H", "lengths_at_its_top_Å": {"O–H, parting": 3.62, "H–C, forming": 1.1, "Co–O, forming": 2.19}, "barrier_eV": {"rev-vdW-DF2": 1.98, "optB88-vdW": 1.92, "HSE06-D3(BJ)": 1.99, "ωB97M-V": 2.04}, "top_eV": {"rev-vdW-DF2": 1.16, "optB88-vdW": 0.8, "HSE06-D3(BJ)": 1.05, "ωB97M-V": 1.05}, "vibrations": "calculated", "log10_prefactor_per_second_at_250_C": 13.1, "notes_on_the_results": {"doubts": ["Another proposed path, which might be lower, came to nothing in DFT."]}}, "other_reactions": [{"equation": "CoCp(CO)₂ → Co(C₅H₅)(CO)* + CO", "r²SCAN+rVV10": {"top_eV": 1.26}}]}}, "inhibitor_on_the_clean_surfaces": {"Cu(111)": {"cell": "0.88 nm², 64 atoms before the gas, 4×4 k-points and 540 eV", "whole_molecule": {"held_by": "no bond or hydrogen bond, going by distances", "shortest_distances_Å": {"its O to the face's Cu": 2.33}, "bader_charge_of_the_bound_molecule_e": -0.06, "binding_energy_eV": {"r²SCAN+rVV10": -0.81, "rev-vdW-DF2": -0.54, "optB88-vdW": -0.69, "spread": "0.27 eV (33%)"}, "vibrations": "calculated", "desorption": {"log10_prefactor_per_second_at_250_C": 16.5, "log10_rate_constant_per_second": {"r²SCAN+rVV10": [7.9, 9.5, 10.6], "rev-vdW-DF2": [12.2, 12.8], "optB88-vdW": [9.3, 11.6]}}}, "fastest_reaction_by_r²SCAN+rVV10_at_250_C": {"equation": "Hacac → acac* + H*, by O–H scission", "doubts": ["Some of these results are doubtful; see the notes after them."], "sort": "scission of its O–H bond", "lengths_at_its_top_Å": {"O–H, parting": 1.39}, "bader_charge_of_the_gas's_atoms_at_its_end_e": -1.04, "barrier_eV": {"r²SCAN+rVV10": 1.0, "rev-vdW-DF2": 1.08, "optB88-vdW": 1.11, "spread": "0.11 eV (11%)"}, "top_eV": {"r²SCAN+rVV10": 0.19, "rev-vdW-DF2": 0.54, "optB88-vdW": 0.42, "spread": "0.35 eV (184%)"}, "vibrations": "calculated", "notes_on_the_results": {"doubts": ["By r²SCAN+rVV10 at 250 °C its H could return within a second, so its rate holds only if that H is carried off.", "Its reaction energy is that of a lower form of the product, to which no way was calculated."]}}, "log10_rate_of_the_fastest_reaction_per_site_per_second": {"r²SCAN+rVV10": [0.5, 0.6, 0.8], "rev-vdW-DF2": [-3.7, -2.8], "optB88-vdW": [-2.2, -1.6, -1.1]}, "other_reactions": [{"equation": "Hacac → C₅H₇O₂* + H*, by C–H scission", "r²SCAN+rVV10": {"top_eV": 0.07}}]}, "SiO₂": {"cell": "1.45 nm², 101 atoms before the gas, 1×1 k-points and 540 eV", "whole_molecule": {"held_by": "1 hydrogen bond between its O and the face's H", "shortest_distances_Å": {"its O to the face's H": 1.67}, "bader_charge_of_the_bound_molecule_e": 0.05, "binding_energy_eV": {"r²SCAN+rVV10": -1.15, "rev-vdW-DF2": -1.07, "optB88-vdW": -1.32, "HSE06-D3(BJ)": -1.18, "ωB97M-V": -1.15, "spread": "0.25 eV (22%)"}, "vibrations": "calculated", "desorption": {"log10_prefactor_per_second_at_250_C": 18.1, "log10_rate_constant_per_second": {"r²SCAN+rVV10": [5.5, 7.9, 9.5], "rev-vdW-DF2": [6.5, 8.7, 10.2], "optB88-vdW": [3.5, 6.3, 8.2], "HSE06-D3(BJ)": [5.1, 7.6, 9.3], "ωB97M-V": [5.5, 7.9, 9.6], "spread": [3.0, 2.4, 2.0]}}}, "fastest_reaction_by_r²SCAN+rVV10_at_250_C": {"equation": "OH* + Hacac → acac* + H₂O", "doubts": ["Some of these results are doubtful; see the notes after them."], "sort": "condensation of its O–H with the face's O–H group", "lengths_at_its_top_Å": {"O–H, parting": 1.37, "Si–O, parting": 1.82, "H–O, forming": 1.07, "Si–O, forming": 1.77}, "barrier_eV": {"r²SCAN+rVV10": 1.35, "rev-vdW-DF2": 1.36, "optB88-vdW": 1.5, "HSE06-D3(BJ)": 1.45, "ωB97M-V": 1.43, "spread": "0.15 eV (11%)"}, "top_eV": {"r²SCAN+rVV10": 0.2, "rev-vdW-DF2": 0.3, "optB88-vdW": 0.18, "HSE06-D3(BJ)": 0.27, "ωB97M-V": 0.28, "spread": "0.12 eV (60%)"}, "desorption_barrier_of_the_by_product_eV": {"r²SCAN+rVV10": 0.53, "rev-vdW-DF2": 0.36, "optB88-vdW": 0.45, "HSE06-D3(BJ)": 0.33, "ωB97M-V": 0.49, "spread": "0.20 eV (38%)"}, "vibrations": "calculated", "log10_prefactor_per_second_at_250_C": 11.8, "notes_on_the_results": {"doubts": ["A stretch of its way has no located saddle, and a higher one may lie there."]}}, "log10_rate_of_the_fastest_reaction_per_site_per_second": {"r²SCAN+rVV10": [-4.3, -3.6, -3.2], "rev-vdW-DF2": [-5.4, -4.0], "optB88-vdW": [-4.3, -3.5, -3.0], "HSE06-D3(BJ)": [-4.3, -4.2, -3.7], "ωB97M-V": [-4.2, -4.0, -3.8]}, "other_reactions": [{"equation": "Hacac → acac* + H*, by O–H scission, opening one of the face's Si–O bonds", "r²SCAN+rVV10": {"top_eV": 0.27}, "notes_on_the_results": {"doubts": ["At 250 °C its product mostly falls back."]}}]}}, "inhibitor_layers": {"Cu(111)": {"form": "a layer of C₅H₇O₂ from Hacac, held by O–Cu bonds (Hacac → C₅H₇O₂* + ½ H₂)", "molecules_in_the_cell": 4, "molecules_per_nm2": 2.7, "bonds_to_the_face": {"O–Cu": {"for_each_molecule": 3.8, "mean_Å": 2.13}}, "share_of_the_face_hidden_from_above": 0.86, "widest_opening_with_one_missing_Å": 4.9, "energy_of_adding_the_first_eV": {"r²SCAN+rVV10": -0.77, "rev-vdW-DF2": -0.24, "optB88-vdW": -0.4, "spread": "0.53 eV (69%)"}, "loss_by_H₂": {"equation": "C₅H₇O₂* + H₂ → Hacac + H*", "top_eV": {"r²SCAN+rVV10": 0.47, "rev-vdW-DF2": 0.52, "optB88-vdW": 0.58, "spread": "0.11 eV (23%)"}, "reaction_energy_with_the_by_product_in_the_gas_eV": {"r²SCAN+rVV10": 0.6, "rev-vdW-DF2": 0.32, "optB88-vdW": 0.67, "spread": "0.35 eV (58%)"}, "vibrations": "calculated", "log10_rate_per_molecule_per_second": {"r²SCAN+rVV10": [-1.0, -0.3], "rev-vdW-DF2": [-2.7, -1.5, -0.7], "optB88-vdW": [-3.4, -1.2]}, "notes_on_the_results": {"doubts": ["This is of H₂'s binding. No bound state of the whole molecule was found."]}}}, "SiO₂": {"doubts": ["Some of these results are doubtful; see the notes after them."], "molecules_in_the_cell": 1, "molecules_per_nm2": 0.7, "height_Å": 4.3, "bonds_to_the_face": {"O–Si": {"for_each_molecule": 2.0, "mean_Å": 1.82}}, "hydrogen_bonds": {"the face's O–H to its O": {"for_each_molecule": 1.0, "mean_Å": 1.97}}, "share_of_the_face_hidden_from_above": 0.24, "widest_opening_from_above_Å": 8.0, "face's_protons_left_in_the_cell": {"O–H": 7}, "energy_of_adding_the_first_eV": {"r²SCAN+rVV10": -1.19, "rev-vdW-DF2": -1.0, "optB88-vdW": -1.19, "HSE06-D3(BJ)": -1.16, "ωB97M-V": -1.25, "spread": "0.25 eV (21%)"}, "notes_on_the_results": {"doubts": ["By r²SCAN+rVV10 this form wouldn't be taken up in 100 s at 100 Pa and then stay for a second, between 100 and 300 °C, so the layer may not form.", "The layer that we call full hides 24% of the face, not counting the face's own groups, and has an opening 8.0 Å wide. One more molecule can be added, and only our criterion on its energy stops the layer there."]}}}, "precursor_on_a_full_layer": {"Cu(111)": {"cell": "1.48 nm², with 164 atoms in the slab and its layer, 2×2 k-points and a cutoff of 540 eV", "doubts": ["Some of these results are doubtful; see the notes after them."], "not_searched": ["The clean face's reaction CoCp(CO)₂ → C₇H₄CoO₂* + H*, by C–H scission wasn't searched here.", "The products of scission of its Co–C₅H₅ bond didn't keep their bonds as DFT relaxed them."], "whole_molecule": {"held_by": "bonding of its C to the face's Cu and bonding of its Co to the face's Cu", "shortest_distances_Å": {"its Co to the face's Cu": 2.54, "its C to the face's Cu": 1.94}, "bader_charge_of_the_bound_molecule_e": -0.53, "binding_energy_eV": {"r²SCAN+rVV10": -0.75, "rev-vdW-DF2": -0.32, "optB88-vdW": -0.5, "spread": "0.43 eV (57%)"}, "vibrations": "estimated", "desorption": {"log10_prefactor_per_second_at_250_C": 19.0, "log10_rate_constant_per_second": {"r²SCAN+rVV10": [10.9, 12.5, "at once"], "rev-vdW-DF2": ["at once", "at once", "at once"], "optB88-vdW": ["at once", "at once", "at once"]}}}, "fastest_reaction_by_r²SCAN+rVV10_at_250_C": {"equation": "CoCp(CO)₂ → Co(C₅H₅)(CO)* + CO*", "doubts": ["Some of these results are doubtful; see the notes after them."], "sort": "scission of its Co–CO bond", "lengths_at_its_top_Å": {"Co–C, parting": 2.29}, "barrier_eV": {"r²SCAN+rVV10": 0.21, "rev-vdW-DF2": 0.3, "optB88-vdW": 0.34, "spread": "0.13 eV (62%)"}, "top_eV": {"r²SCAN+rVV10": -0.55, "rev-vdW-DF2": -0.02, "optB88-vdW": -0.16, "spread": "0.53 eV (96%)"}, "reaction_energy_eV": {"r²SCAN+rVV10": -0.93, "rev-vdW-DF2": -0.34, "optB88-vdW": -0.48, "spread": "0.59 eV (63%)"}, "vibrations": "estimated", "log10_prefactor_per_second_at_250_C": 12.5, "notes_on_the_results": {"doubts": ["By r²SCAN+rVV10 at 250 °C its product mostly falls back, so its rate rests on the assumed further step, and would be higher if that is quicker.", "Its own way in had a hump, which isn't counted, since in the learned potential another pose gets to the face more easily. No path between the two was searched.", "The search moved inhibitors by up to 3.1 Å across the face, and the energies include that. No barrier to those moves was calculated, so the layer may block more than this shows."]}}, "other_reactions": [{"equation": "[C₅H₇O₂]* + CoCp(CO)₂ → [C₅H₇O₂]Co(C₅H₅)(CO)* + CO, where the inhibitor's group is in square brackets", "r²SCAN+rVV10": {"reaction_energy_with_the_by_product_in_the_gas_eV": 1.67}, "notes_on_the_results": {"doubts": ["It rises to its products, with no saddle."]}}], "notes_on_the_results": {"doubts": ["The search moved inhibitors by up to 4.3 Å across the face, and the energies include that. No barrier to those moves was calculated, so the layer may block more than this shows."]}}, "SiO₂": "It wasn't calculated, since this layer isn't shown to stay at any of these temperatures, by any of the methods."}, "precursor_on_a_layer_with_one_molecule_missing": {"Cu(111)": {"cell": "1.48 nm², with 150 atoms in the slab and its layer, 2×2 k-points and a cutoff of 540 eV", "doubts": ["Some of these results are doubtful; see the notes after them."], "not_searched": ["No further reaction was searched, since in the learned potential the precursor reacts freely with the face itself."], "whole_molecule": {"held_by": "bonding of its C to the face's Cu and bonding of its Co to the face's Cu", "shortest_distances_Å": {"its Co to the face's Cu": 2.55, "its C to the face's Cu": 2.0}, "height_of_its_Co_above_the_undisturbed_layer's_highest_heavy_atom_Å": -1.3, "bader_charge_of_the_bound_molecule_e": -0.44, "binding_energy_eV": {"r²SCAN+rVV10": -1.25, "rev-vdW-DF2": -0.87, "optB88-vdW": -1.02, "spread": "0.38 eV (30%)"}, "vibrations": "estimated", "desorption": {"log10_prefactor_per_second_at_250_C": 18.2, "log10_rate_constant_per_second": {"r²SCAN+rVV10": [4.2, 6.9, 8.7], "rev-vdW-DF2": [8.6, 11.7], "optB88-vdW": [6.8, 9.0]}}}, "fastest_reaction_by_r²SCAN+rVV10_at_250_C": {"equation": "CoCp(CO)₂ → Co(C₅H₅)(CO)* + CO*", "doubts": ["Some of these results are doubtful; see the notes after them."], "sort": "scission of its Co–CO bond", "lengths_at_its_top_Å": {"Co–C, parting": 2.39}, "barrier_eV": {"r²SCAN+rVV10": 0.23, "rev-vdW-DF2": 0.25, "optB88-vdW": 0.28, "spread": "0.05 eV (22%)"}, "top_eV": {"r²SCAN+rVV10": -1.02, "rev-vdW-DF2": -0.62, "optB88-vdW": -0.75, "spread": "0.40 eV (39%)"}, "reaction_energy_eV": {"r²SCAN+rVV10": -1.45, "rev-vdW-DF2": -0.93, "optB88-vdW": -1.04, "spread": "0.52 eV (36%)"}, "vibrations": "estimated", "log10_prefactor_per_second_at_250_C": 12.6, "notes_on_the_results": {"doubts": ["By r²SCAN+rVV10 at 250 °C its product mostly falls back, so its rate rests on the assumed further step, and would be higher if that is quicker, as when its parts move apart on the metal or one of them desorbs.", "Its saddle wasn't followed down to the reactants and the products.", "The search moved inhibitors by up to 2.6 Å across the face, and the energies include that. No barrier to those moves was calculated, so the layer may block more than this shows."]}}, "notes_on_the_results": {"doubts": ["The search moved inhibitors by up to 1.9 Å across the face, and the energies include that. No barrier to those moves was calculated, so the layer may block more than this shows."]}}, "SiO₂": "It wasn't calculated, since this layer isn't shown to stay at any of these temperatures, by any of the methods."}, "comparison": {"about": "These are calculated steps on ideal slabs, and no forecast of whether or where a film grows, even where the methods agree. A rule that we built on such steps called 22 of 50 published cases of selective deposition rightly (44%), where always saying “no selectivity” gets 25. What follows comes from the same states as the rates above. The precursor's uptake is how often an empty site gains it for at least a second. Where the bound molecule stays that long, every collision is assumed to count, less any that a calculated saddle before that state turns back. Otherwise it's the collisions times the chance of its likeliest reaction that leaves its central atom there. It has a range where a product can fall back or carry that atom off, or where the whole molecule, if it ignored its neighbours, would fill most sites but leaves within a second, as the further step that uses that state up takes a second or no time. Where r²SCAN+rVV10 has a by-product leave within that second, its calculated exit is the further step, and gives no range. By our own criterion the inhibitor stays where a lone molecule takes the layer's form within 100 s at 100 Pa, and then can't return to the gas within a second. A form that loses an H to a metal, or an acidic one to a bare metallic nitride's N or a metal's adsorbed O (whose hop to the metal is assumed), stays instead unless it's over 0.2 eV uphill in free energy, with that H adsorbed or gone as H₂ at 0.1 Pa, and always where we lack the H's energy. The layer is then taken to be complete, unless heat removes one of its molecules, or takes one over the top of a scission on a metal (other than a β hydrogen's), within a second, which may only thin it, and the precursor then has no rate. Nor has it where a form that wouldn't last crosses such a top, or loses one of two fragments other than H, sooner than it returns to the gas. Otherwise, where no form stays the surface is taken to be clean, though a few molecules may still break there, and where only another form does, whose layer wasn't calculated, the precursor has no rate. A layer is full by our own cut-off on what a further molecule gains, and a missing molecule's site is as it was before the inhibitor came. Further bonds, cross-links and reactions of a molecule's leftover ligands are left out, and only a few sorts of loss were searched. A form that has given off a by-product is assumed not to return, though on a hydroxylated oxide it might, by taking a neighbouring OH's proton.", "the_inhibitor's_fate": {"Cu(111)": {"note": "These leave out its decomposition, which has no calculated rate.", "r²SCAN+rVV10": ["stays unless it decomposes", "stays unless it decomposes", "stays unless it decomposes"], "rev-vdW-DF2": ["doesn't stay", "doesn't stay", "doesn't stay"], "optB88-vdW": ["reacts too slowly to stay", "stays only if its by-product can't return", "doesn't stay"]}, "SiO₂": {"r²SCAN+rVV10": ["reacts too slowly to stay", "doesn't stay", "doesn't stay"], "rev-vdW-DF2": ["reacts too slowly to stay", "doesn't stay", "doesn't stay"], "optB88-vdW": ["reacts too slowly to stay", "doesn't stay", "doesn't stay"], "HSE06-D3(BJ)": ["reacts too slowly to stay", "doesn't stay", "doesn't stay"], "ωB97M-V": ["reacts too slowly to stay", "reacts too slowly to stay", "doesn't stay"]}}, "log10_of_the_precursor's_uptake_on_Cu(111)_over_that_on_SiO₂": {"without the inhibitor": {"r²SCAN+rVV10": ["12.7 to 15.4", "10.7 to 13.6"], "rev-vdW-DF2": ["13.2 to 18.4", "8.3 to 15.7", "7.0 to 13.5"], "optB88-vdW": ["9.2 to 14.1", "4.9 to 12.2", "3.6 to 10.7"]}}, "at_250_C": {"the inhibitor": "By r²SCAN+rVV10, on Cu(111) the inhibitor stays unless it decomposes, and on SiO₂ it doesn't stay. On Cu(111) the layer's form lasts only if the H that it loses is carried off. On Cu(111) H₂ removes a better-held molecule of the layer in about 10^1 s (C₅H₇O₂* + H₂ → Hacac + H*, +0.6 eV). What that leaves can differ from the calculated gap. On Cu(111) no rate is given for the layer's loss by heat. On SiO₂ the inhibitor would react in about 10^3.6 s, so a longer dose or a slightly lower barrier would leave some of it. By rev-vdW-DF2, on Cu(111) it doesn't stay.", "without the inhibitor": "By r²SCAN+rVV10, on Cu(111) the precursor is taken up by reacting (CoCp(CO)₂ → C₇H₄CoO₂* + H*, by C–H scission), at about 10^2 s⁻¹, or at about 10^4 s⁻¹ if the product of another path (CoCp(CO)₂ → Co(C₅H₅)(CO)* + CO*), which can fall back, is used up at once. On Cu(111) that holds only if the H that it loses doesn't return. On SiO₂ the precursor is taken up by reacting (O–H* + CoCp(CO)₂ → O–Co(CO)₂* + CpH), at under 10^-10 s⁻¹. On SiO₂ that reaction may have an easier way than the one that is given, so the rate may be too low. Its calculated uptake is at least tenfold faster on Cu(111) by all 3 methods."}}, "run_times": {"about": "Measured hours of all the calculations that this pair draws on, most of which other records share. A card is a GPU.", "programs": ["dft", "dft", "PET-MAD-S 1.6.0", "dft-python", "simple-dftd3 1.7"], "r²SCAN+rVV10": {"core_hours": 2581.32}, "rev-vdW-DF2": {"core_hours": 166.78}, "optB88-vdW": {"core_hours": 178.93}, "HSE06-D3(BJ)": {"core_hours": 21.44, "card_hours": 0.1}, "ωB97M-V": {"core_hours": 174.0, "card_hours": 0.22}, "searches, and other runs": {"core_hours": 708.04, "card_hours": 0.31}}}